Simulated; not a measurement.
{"formula": "TbNi2Si2", "space_group": "I4/mmm", "property": "optical response and colour of a metal", "method": {"name": "r²SCAN", "program": "our DFT code", "known_error": "In our tests on 21 metals, its reflectance near 633 nm missed the measured one by 4 percentage points in the median, but by 19 to 28 in copper, TiN and AuAl₂, and in an earlier test by 38 in VN."}, "notes": ["The spectrum is that of independent particles, without local fields or spin–orbit coupling. The free electrons' damping isn't calculated, but taken as 0.1 eV. The transitions between bands are smeared by 0.1 eV, and their lifetimes, which would smooth peaks and dips, are left out.", "A reflectance is a flat surface's at normal incidence, and the colour is that of its mirror reflection in daylight. They and ε are means over polarisations. The film is free-standing and has that mean ε, and the sunlight is AM1.5G. The sphere is far smaller than the wavelength, and a value for a range is a mean over photon energy.", "The 4f electrons of Tb are held in the core, so every transition from or to them is missing.", "The lowest plasmon is taken as the first energy at which ε₁ rises through zero with an ε₂ under 2, or under 5 if that zero is sharp. The strongest peak of energy loss can lie far higher. Over 8 eV ε₁ often grazes zero, so the plasmon can be many eV wide, and another zero could have counted. Its energy hasn't been tested against measurement.", "The remaining notes are on the crystal's structure and ground state.", "Tb is calculated as trivalent, with its 4f electrons held in the core, so their moment and levels are left out. Its PAW file is pslibrary's, regenerated with an added f projector that was set by agreement with VASP."], "values": {"unscreened_plasma_energy_of_free_electrons_eV": 5.09, "least_unscreened_plasma_energy_over_polarisations_eV": 4.6, "polarisation_of_plasmon_and_onset": "along c", "lowest_plasmon_eV": 16.95, "interband_onset_eV": null, "reflectance_percent": {"450 nm": 38, "550 nm": 37, "633 nm": 48, "650 nm": 50}, "permittivity_at_633_nm": {"ε1": -1.4, "ε2": 9.8}, "interband_ε2": {"0.5 eV": 54, "0.75 eV": 41, "1 eV": 23, "1.25 eV": 15, "1.5 eV": 13, "2 eV": 9.5, "3 eV": 9.8, "5 eV": 7.9}, "plasmonic_quality_−ε1/ε2_at_633_nm": 0.15, "colour_CIELAB": {"L*": 69, "a*": 9, "b*": 2, "C*": 10}, "sunlight_absorbed_by_an_opaque_piece_percent": 43, "daylight_through_a_10_nm_film_percent": 44, "width_of_hyperbolic_range_eV": 0.0, "absorption_of_a_small_sphere_in_water_um2_per_um3": {"400 to 700 nm": 22, "700 to 1350 nm": 7.3}, "mean_interband_ε2_from_800_to_2500_nm": 27}, "structure": {"cell": {"a": 3.953, "c": 9.487}, "sites": [["Tb", "2a", 0, 0, 0], ["Ni", "4d", 0, 0.5, 0.25], ["Si", "4e", 0, 0, 0.3718]], "relaxed_in": "r²SCAN", "starting_structure": "a measured one from the Crystallography Open Database"}, "ground_state": {"method": "r²SCAN", "program": "our DFT code", "energy_above_hull_meV_per_atom": 0, "magnetic_order_without_4f_moments": "none"}, "notes_on_the_results": {"notes": ["The free electrons' plasma energy is 5.09 eV (4.6 across c and 6.0 along c). The plasmon is given for light polarised along c, where the crystal conducts best. That polarisation's ε₁ first rises through zero at 2.25 eV, but with an ε₂ of 5.2 that is too damped to count as a plasmon. The lowest zero that is sharp, or has little loss, is the plasmon at 16.95 eV.", "Up to 8 eV, the mean ε₂ of the transitions between bands has a local peak of 9.7 at 6.2 eV. For light polarised along c, the ε₂ of the transitions between bands is already over 1 at 0.3 eV, the lowest energy that is looked at, so no onset is given. A clear window, in which it stays under 1 just above the plasmon, is looked for only where the plasmon lies under 5 eV.", "At 633 nm, by axis, ε is 0.12 + 12i across c and −4.5 + 5.8i along c. Depending on the polarisation, it reflects 45% across c and 56% along c, a contrast of 11 points.", "Between 0.5 and 5 eV, a small sphere of it in water absorbs with its most prominent peak at 2.13 eV, where its cross-section for each volume is 25 μm² per μm³ and ε is −1.8 + 5.4i for the polarisation that absorbs most. By 5 eV that cross-section has risen further, to 47. The sphere's plasmon needs ε₁ near −3.5 and a small ε₂.", "From 1.94 eV to 2.24 eV, ε₁ is negative for one polarisation and positive for another. But to count as hyperbolic it has to be larger in size than ε₂ in both, and no such range is 0.05 eV wide. Within that stretch it comes nearest at 2.22 eV, where ε is 0.91 + 10i across c and −0.45 + 5.2i along c."]}, "run_times": {"this_property": ["Our DFT code, r²SCAN single point with independent-particle optics (5 atoms, 864 k-points, 39 empty bands): 4.8 min on 4 vCPUs (Intel Xeon)."]}}